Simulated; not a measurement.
{"formula": "BiCrGeO5", "space_group": "P-1", "property": "band gap", "method": {"name": "HSE06, without phonons or spin–orbit coupling, but for the values that name the coupling", "program": "dft", "known_error": "In our tests on 44 magnetic insulators of 3d metals, HSE06 missed the measured gap, mostly an edge of absorption, by 0.7 eV on average, and was usually too wide."}, "notes": ["Whether the gap is direct is judged in the zone of the magnetic cell, which is twice as large as the crystal's primitive cell and folds its bands.", "Excitations within a partly filled d shell can absorb light far below this gap.", "That is with the moments along c, and is only an estimate, since a magnet's band edges may be other states in the two methods.", "The remaining notes are on the crystal's structure and ground state.", "r²SCAN+U can choose the wrong magnetic order, or give one to a crystal that really has none."], "caution": "The crystal's structure or ground state is in some doubt; see the notes after the results.", "values": {"band_gap_eV": 3.28, "gap_type": "indirect", "least_direct_gap_eV": 3.41, "band_gap_with_spin_orbit_eV": 3.01, "sizes_of_the_largest_moments_within_atomic_spheres_μB": {"Cr": 2.41}}, "structure": {"cell": {"a": 5.44, "b": 5.747, "c": 7.147, "alpha": 108.28, "beta": 99.91, "gamma": 106.9}, "sites": [["Bi", "2i", 0.3249, 0.6924, 0.2238], ["Cr", "1a", 0, 0, 0], ["Cr", "1b", 0, 0, 0.5], ["Ge", "2i", 0.3132, 0.6661, 0.7212], ["O", "2i", 0.0445, 0.8888, 0.2288], ["O", "2i", 0.0555, 0.6666, 0.8439], ["O", "2i", 0.2803, 0.3498, 0.5671], ["O", "2i", 0.2982, 0.8575, 0.5674], ["O", "2i", 0.3928, 0.2127, 0.0775]], "relaxed_in": "r²SCAN+U (U = 1 eV on Cr)", "starting_structure": "a calculated one from the Alexandria database"}, "ground_state": {"method": "r²SCAN+U", "program": "dft", "energy_above_hull_meV_per_atom": 33, "band_gap_eV": 2.26, "band_gap_with_spin_orbit_eV": 1.98, "magnetic_order": "antiferromagnetic"}, "notes_on_the_results": {"notes": ["The gap with spin–orbit coupling is HSE06's, less the 0.27 eV that the coupling takes from the gap in r²SCAN+U on this structure.", "The remaining notes are on the crystal's structure and ground state.", "The crystal's relaxation began in space group C2/c with 16 atoms in the primitive cell, and didn't keep that symmetry.", "The ground state's band edges weren't searched for again with spin–orbit coupling, so its gap with that may be too wide."]}, "run_times": {"this_property": ["HSE06 single point with band energies (32 atoms, 24 k-points, bands at 5 k-points, spin-polarised): 1.8 min on 16 vCPUs (AMD EPYC)."]}}